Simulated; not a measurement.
{"formula": "Ti2NiB2", "space_group": "Cmmm", "property": "magnetic ground state among collinear orders", "method": {"name": "r²SCAN", "program": "dft", "known_error": "On metals of V to Ni other than oxides and halides in our tests, it told rightly whether a magnet has a net moment or is an antiferromagnet in 82 of 96, made strong magnets' net moments 14% too large on average, and gave moments to 13 of 22 that have no magnetic order. Its competing phases and elements may have used any of our builds. Put on one zero, their energies agreed within 0.13 meV per atom in nine of ten, but about one magnetic run in fifty ended in another state."}, "notes": ["The moments are spins alone, and a site's is that within a sphere whose radius is about 0.4 of its atom's shortest bond.", "Plain r²SCAN's moments in the antiferromagnetic metals that we tested were about right where the measured ones are large, but 1 to 2 μB too high where those are about 2 μB or less. Plain r²SCAN also gives moments, small or large, to many metals that have no magnetic order."], "caution": "Some of these results are doubtful; see the notes after them.", "values": {"magnetic_order": "antiferromagnetic", "kind_of_order_is_decided_in_this_method": false, "net_moment_μB_per_formula_unit": 0.0, "site_moments_μB": {"Ni": [0.23, -0.23]}, "list_of_orders": [{"order": "the ground state's order (spins opposed in all of the Ni–Ni pairs at 3.00 Å)", "energy_meV_per_magnetic_atom": -1.0}, {"order": "no moments", "energy_meV_per_magnetic_atom": 0}]}, "structure": {"cell": {"a": 2.998, "b": 10.703, "c": 3.261}, "sites": [["Ti", "4i", 0, 0.1368, 0], ["Ni", "2c", 0.5, 0, 0.5], ["B", "4j", 0, 0.2941, 0.5]], "relaxed_in": "r²SCAN", "starting_structure": "a calculated one, made by putting other elements into a structure from the Materials Project or the Crystallography Open Database and relaxing it with the learned potential PET-OMat"}, "ground_state": {"method": "r²SCAN", "program": "dft", "energy_above_hull_meV_per_atom": 24}, "notes_on_the_results": {"notes": ["By their coarse meshes of k-points, the list's energies can be several meV off.", "The magnetic order is undecided, since the lowest states are too close to rank with confidence. The values are for one of them. Spins are opposed in all of the Ni–Ni pairs at 3.00 Å and in all at 3.26 Å. The spins form alternating (111) layers, 2.2 Å apart. Only some starts reach its moments, and DFT often gives such a metal moments that the real one lacks, so this one's may not be real.", "This is the lowest state found from eight collinear starts. The list's distances and energies, per Ni, are from rougher runs with fewer k-points, on the structure relaxed from parallel spins. With the two compared states relaxed and with the full k-points, this state lies 2.6 meV per Ni below the state without moments."]}}